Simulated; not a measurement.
{"formula": "ZnSe2O5", "space_group": "Pbcn", "property": "point defect", "of": {"defect": "Cl on O's site", "site": ["O", "4c", 0, 0.4309, 0.25]}, "method": {"name": "HSE06 supercell at one k-point, with the atoms held where r²SCAN left them after a search in PBEsol, and corrected for its size", "program": "VASP 6.6.1, with our DFT code for the band gap and the permittivities, and pydefect 0.10.1 for the correction"}, "notes": ["A charge more negative than −1 would be unusual for this defect, and isn't counted. Its last electrons may be trapped on the host's atoms beside it.", "Only the nearest neighbours are listed, so longer bonds may be left out.", "The remaining notes are on the crystal's structure and ground state.", "The gap in r²SCAN is typically 20 to 30% too narrow, by our tests."], "caution": "Some of these results are doubtful; see the notes after them.", "structure": {"cell": {"a": 6.801, "b": 10.436, "c": 6.055}, "sites": [["Zn", "4c", 0, 0.0597, 0.25], ["Se", "8d", 0.1319, 0.3453, 0.0296], ["O", "4c", 0, 0.4309, 0.25], ["O", "8d", 0.1579, 0.0668, 0.5448], ["O", "8d", 0.1951, 0.2097, 0.1569]], "relaxed_in": "r²SCAN", "starting_structure": "a calculated one from the Materials Project"}, "values": {"host_band_gap_eV": 4.41, "stable_charges": [1, -1], "further_charges_may_be_stable": true, "transition_levels": [{"charges": "+1/-1", "above_valence_band_eV": 2.55, "below_conduction_band_eV": 1.85}]}, "ground_state": {"method": "r²SCAN", "program": "our DFT code", "energy_above_hull_meV_per_atom": 0, "magnetic_order": "none"}, "notes_on_the_results": {"notes": ["Charges from +1 to −3 were calculated, in a supercell of 128 atoms whose images lie 12.5 Å apart. There, at one mean-value k-point, away from Γ, VASP relaxed 22 defect structures with PBEsol, and then, with r²SCAN, the best at each charge that the defect held. A relaxation stops, often at its first step in the second functional, once it is predicted to gain under 4 meV more in the first or 8 meV in the second, and that gain is counted. One that runs out of steps may have up to 50 meV left. The size correction (after Kumagai and Oba) uses a static permittivity of 9.5 to 15.0 by axis. Of three sites it is on the one that is lowest at a charge of +1, by 0.01 and 0.13 eV in PBEsol. Its other charges were started only there, and on another site its levels may differ.", "VASP then ran HSE06 on five of the defect's structures and on the perfect cell, with the atoms held. Those are the states that were stable in r²SCAN or might become so, and the hybrid hasn't tested any other charge. The valence-band top is the perfect cell's highest level, moved by r²SCAN's step from its k-point to the true top, and the gap of 4.4 eV is HSE06's by our DFT code.", "The study in r²SCAN has these doubts. At a charge of −3, but for the move of the conduction-band bottom to HSE06's, electrons are bound hardly more deeply than in the perfect crystal, if at all, and may lie on the host. So that charge isn't counted. Whether a charge more negative than −1 is stable isn't known, since that turns on an energy that this method can't give. The hybrid ran only on its structures, so a level beside a charge of −3 isn't settled here either.", "As the Fermi level rises through the gap, the defect's charge seems to go from +1 to −1, then −3. (+1/−1) lies 2.55 eV above the valence-band top and 1.85 eV below the conduction-band bottom. It takes more than one electron at once, but there the charge 0 lies 0.07 eV higher, so near that a negative U isn't shown. (−1/−3) isn't settled, and came out 3.62 eV above the valence-band top and 0.79 eV below the conduction-band bottom. It takes more than one electron at once (negative U), and there the charge −2 lies 0.20 eV higher.", "Counting from the valence-band top, the study from r²SCAN's energies, in the same gap, has (+1/−1) at 2.48 eV; (−1/−3) at 3.47 eV. Not all of that study's levels are settled.", "At a charge of +1, it has 3 Se at 2.42 to 2.94 Å and 2 O at 2.88 Å, where O had 3 Se at 1.84 to 3.02 Å and 2 O at 2.64 Å. At a charge of −1, it has 1 Se at 2.23 Å, where O had 2 Se at 1.84 Å (of which 1 Se is now 3.02 Å away), and lies 0.4 Å off the site, and one Se atom has moved 1.2 Å away from the defect's site. At a charge of −3, it has 2 Se at 2.26 to 2.70 Å, where O had 2 Se at 1.84 Å (of which 1 Se is now 3.21 Å away), and lies 0.9 Å off the site, and one Se atom has moved 1.1 Å away from the defect's site.", "At a charge of −1, HSE06 leaves a force of 0.7 eV/Å, net of any in the perfect cell, on an atom, so that state might gain up to some tenths of an eV by relaxing.", "HSE06 often makes so wide a gap too narrow, by a few tenths of an eV or, in the widest, by over 2 eV, so levels may lie further from one edge or both than is given, and one just inside the true gap may be missed."], "on_the_method": {"known_error": "Twenty donors' levels were 0.13 eV from measured ones on average, but the eight deeper than 0.1 eV were 0.3 off and the worst 1.2."}}, "run_times": {"this_property": ["Our DFT code, r²SCAN single point (32 atoms, 24 k-points): 18 s on 4 vCPUs (AMD EPYC).", "Our DFT code, HSE06 single point with band energies (32 atoms, 18 k-points, bands at 1 k-point): 2.3 min on 16 vCPUs (AMD EPYC).", "Our DFT code, r²SCAN single point with band energies (32 atoms, 75 k-points, bands at 4 k-points): 12 s on 16 vCPUs (AMD EPYC).", "Our DFT code, r²SCAN DFPT Γ-point phonons, permittivity and Born charges with their ground state (32 atoms, 24 k-points, further k-points of its own for the field's response): 1.7 min on 16 vCPUs (AMD EPYC).", "pydefect, finite-size charge corrections, 27 runs: 2 to 3 s each on 4 vCPUs, summing to 72 s.", "Its runs, timed or not, include those on the perfect crystal, and the semilocal search for the defect's structures."]}}